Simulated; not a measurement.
{"formula": "La3AlSn2", "space_group": "Pnma", "property": "orbital make-up of the electronic states", "method": {"name": "r²SCAN, with Löwdin's projections of the states", "program": "our DFT code", "known_error": "In our tests on 61 crystals, our DFT code and VASP agreed within 0.05 eV on a centre and 1 point on a share nine times in ten, but another choice of orbitals often changes a share by 10 to 60% of itself, and typically moves a centre by 0.1 eV, or by 0.3 for an early metal's d and 0.7 for a metal's p."}, "notes": ["Our DFT code projects the states on free atoms' orbitals, made orthogonal by Löwdin's method, and our own script averages over energy, so counts and shares are approximate.", "A shell's centre is the mean energy of the middle 80% of its filled states, over all its element's atoms, and its marks are the means around their 10% and 90% points. Its count includes its share of the bonds, so a formally empty shell has one too.", "Energies are from the Fermi level, and states are counted down to −12 eV, or −17 for La 5d, Al 3p, Sn 5s and Sn 5p. A shell may have gaps between its marks, so its centre is a mean and needn't be a level. Weight in a distant band can pull a mark far out, and the centre too.", "Densities of states are of both spins, and are converged to about 5%, except beside narrow peaks and in dips. Those at the Fermi level are averaged over about 0.1 eV, so beside a steep edge they take in its tail.", "The rest of the states lies in shells that aren't named, such as most elements' outer s, or in no orbital, as between the atoms. Most metals' empty p shells aren't projected on, so their neighbours' counts and shares take in part of that weight.", "The d shell of La is wide enough to take in part of the neighbours' states, so its weight in the filled states and at the Fermi level can be too high.", "The f shell of La is empty in the free atom, so its count is mixed in from other states, and its weight in the filled states and at the Fermi level depends much on the projection.", "These states are calculated without spin–orbit coupling, which would split Sn 5p.", "The remaining notes are on the crystal's structure and ground state.", "r²SCAN can give a metal moments that are too large, or that the real one lacks, and can choose the wrong order."], "structure": {"cell": {"a": 12.95, "b": 4.567, "c": 12.714}, "sites": [["La", "4c", 0.0553, 0.25, 0.1177], ["La", "4c", 0.206, 0.25, 0.7944], ["La", "4c", 0.3805, 0.25, 0.06], ["Al", "4c", 0.1345, 0.25, 0.3654], ["Sn", "4c", 0.3052, 0.25, 0.4958], ["Sn", "4c", 0.4753, 0.25, 0.8129]], "relaxed_in": "r²SCAN", "starting_structure": "a calculated one from the Alexandria database"}, "values": {"filled_shells": {"La 5d": {"electrons_per_atom": 2.1, "centre_eV": -1.47, "lower_mark_eV": -5.3, "upper_mark_eV": -0.2}, "La 4f": {"electrons_per_atom": 0.1, "centre_eV": -1.24, "lower_mark_eV": -3.9, "upper_mark_eV": -0.2}, "Al 3p": {"electrons_per_atom": 2.1, "centre_eV": -2.46, "lower_mark_eV": -7.4, "upper_mark_eV": -0.5}, "Sn 5s": {"electrons_per_atom": 1.3, "centre_eV": -7.29, "lower_mark_eV": -8.2, "upper_mark_eV": -4.4}, "Sn 5p": {"electrons_per_atom": 2.9, "centre_eV": -1.9, "lower_mark_eV": -3.9, "upper_mark_eV": -0.8}}, "states_at_the_fermi_level_per_eV_per_atom": 0.53, "mean_states_per_eV_per_atom_in_ranges_from_the_fermi_level": {"−1.5 to 0 eV": 0.78, "−0.3 to 0 eV": 0.79, "0 to 0.3 eV": 0.43, "0 to 1.5 eV": 0.82}, "shares_at_the_fermi_level_percent": {"La 5d": 72, "Sn 5p": 9, "Al 3p": 6, "La 4f": 5, "Sn 5s": 1, "the rest": 8}, "states_at_the_fermi_level_per_eV_per_atom_of_its_element": {"La 5d": 0.76, "La 4f": 0.051, "Al 3p": 0.18, "Sn 5s": 0.011, "Sn 5p": 0.15}}, "ground_state": {"method": "r²SCAN", "program": "our DFT code", "energy_above_hull_meV_per_atom": 58, "magnetic_order": "antiferromagnetic"}, "notes_on_the_results": {"notes": ["Within 1.5 eV of the Fermi level the density of states, per eV and atom and averaged over about 0.1 eV, is highest (1.62) at the upper end of that range. Within 1.5 eV of the Fermi level it is lowest (0.42) at +0.15 eV."]}, "run_times": {"this_property": ["Our DFT code, r²SCAN single point with density of states (24 atoms, 72 k-points, 450-point k-mesh for the density of states, spin-polarised): 12 min on 16 vCPUs (Intel Xeon)."]}}